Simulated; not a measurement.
{"formula": "C12H19Cl3O3Si2", "space_group": "P-1", "property": "effective masses", "method": {"name": "r²SCAN+rVV10 without spin–orbit coupling or phonons, as the bare bands' conductivity masses, averaged over each edge's carriers at 300 K", "program": "The DFT code and BoltzTraP2 26.3.1"}, "notes": ["A carrier's mass is the harmonic mean over directions.", "The distance to the next band is the least at one k-point, among the states within 0.1 eV of the edge.", "A density-of-states mass gives the effective density of states at 300 K, and can lie under the conductivity mass where a band isn't parabolic.", "Values are capped at 50 mₑ. A heavier mass is only rough, and the interpolation's noise can make it far too light.", "Coordinates of k are in the reciprocal axes of the conventional cell.", "The remaining notes are on the crystal's structure and ground state.", "In a crystal of molecules, the gap in r²SCAN+rVV10 was typically 35 to 45% narrower than by G₀W₀ in our tests."], "structure": {"cell": {"a": 7.905, "b": 8.637, "c": 12.721, "alpha": 104.66, "beta": 100.3, "gamma": 97.95}, "sites": [["H", "2i", -0.0118, 0.413, 0.077], ["H", "2i", 0.0367, 0.8834, 0.4224], ["H", "2i", 0.1014, 0.135, 0.7426], ["H", "2i", 0.1065, 0.2641, 0.0223], ["H", "2i", 0.1951, 0.3115, 0.7091], ["H", "2i", 0.2133, 0.3126, 0.8512], ["H", "2i", 0.1847, 0.429, 0.5371], ["H", "2i", 0.2228, 0.2268, 0.4901], ["H", "2i", 0.2553, 0.7118, 0.081], ["H", "2i", 0.3123, 0.5482, -0.0126], ["H", "2i", 0.3193, 0.3857, 0.4397], ["H", "2i", 0.3846, 0.1133, 0.756], ["H", "2i", 0.3929, 0.5612, 0.8095], ["H", "2i", 0.4256, 0.9115, 0.726], ["H", "2i", 0.4749, 0.686, 0.0957], ["H", "2i", 0.4549, 0.269, 0.0971], ["H", "2i", 0.4785, 0.3078, 0.243], ["H", "2i", 0.46, 0.1833, 0.4257], ["H", "2i", 0.4612, 0.9393, 0.326], ["Si", "2i", -0.0066, 0.2084, 0.1722], ["Si", "2i", 0.3039, 0.4912, 0.1698], ["C", "2i", 0.0876, 0.3438, 0.0999], ["C", "2i", 0.1292, 0.2681, 0.7678], ["C", "2i", 0.1461, 0.8217, 0.416], ["C", "2i", 0.1551, 0.7082, 0.3189], ["C", "2i", 0.2803, 0.3566, 0.5117], ["C", "2i", 0.2867, 0.8604, 0.5077], ["C", "2i", 0.2976, 0.6281, 0.3089], ["C", "2i", 0.3391, 0.6209, 0.0746], ["C", "2i", 0.4154, 0.0165, 0.6937], ["C", "2i", 0.4311, 0.7851, 0.5035], ["C", "2i", 0.4348, 0.6718, 0.4042], ["C", "2i", 0.477, 0.365, 0.1757], ["O", "2i", 0.0259, 0.6685, 0.2245], ["O", "2i", 0.274, 0.9765, 0.5986], ["O", "2i", 0.4247, 0.4011, 0.6054], ["Cl", "2i", 0.0808, 0.6711, 0.6886], ["Cl", "2i", 0.1652, 0.0688, 0.2209], ["Cl", "2i", 0.2268, 0.953, 0.9286]], "relaxed_in": "r²SCAN+rVV10", "starting_structure": "a measured one from the Crystallography Open Database"}, "values": {"electron_mass_mₑ": 6.3, "electron_masses_by_direction_mₑ": {"at 12° from the normal to the ab plane": 4.5, "at 17° from [1−10]": 6.0, "at 7° from [110]": 11}, "electron_density_of_states_mass_mₑ": 6.7, "effective_density_of_conduction_states_at_300_K_per_cm3": 4.4e+20, "conduction_bottom_at": "near k = (0.07, 0.35, −0.17)", "distance_to_the_next_conduction_band_eV": 0.01, "hole_mass_mₑ": 9.9, "hole_masses_by_direction_mₑ": {"at 19° from b": 6.0, "at 23° from the normal to the bc plane": 7.5, "normal to the ab plane": "over 50"}, "hole_density_of_states_mass_mₑ": 6.9, "effective_density_of_valence_states_at_300_K_per_cm3": 4.5e+20, "valence_top_at": "zone-boundary point k = (0.5, −0.5, 0.5)", "distance_to_the_next_valence_band_eV": 0.03}, "ground_state": {"method": "r²SCAN+rVV10", "program": "dft", "energy_above_hull_meV_per_atom": 258, "magnetic_order": "none"}, "notes_on_the_results": {"notes": ["Holes, whose edge lies at the zone-boundary point k = (0.5, −0.5, 0.5): 6.04 mₑ at 19° from b, 7.45 at 23° from the normal to the bc plane and 530 normal to the ab plane, with a harmonic mean of 9.94. Their density-of-states mass, with all bands and valleys, is 6.88 mₑ. At the edge's own wavevector, the next band lies 0.19 eV lower. Among the states within 0.1 eV of the edge, that vertical distance falls to about 0.03 eV.", "The remaining notes are on the crystal's structure and ground state.", "Its volume ends 7% smaller than in the measured structure from which it began. The calculation leaves out thermal and zero-point expansion."], "on_the_method": {"known_error": "We have no test on crystals of molecules or on bands as narrow as its electrons' and holes', whose masses depend strongly on the functional, and whose real carriers often hop as small polarons."}}, "run_times": {"this_property": ["r²SCAN+rVV10 single point with band energies, 6 runs (78 atoms, 18 k-points): from 20 s (bands at 1 k-point) to 4.3 min (bands at 320 k-points) on 16 vCPUs (Intel Xeon), summing to 12 min.", "BoltzTraP2, band interpolation and Boltzmann transport (78 atoms, 8 bands, 411 irreducible k-points): 4 s on 4 vCPUs (AMD EPYC).", "Together these used 3.2 vCPU-hours."]}}